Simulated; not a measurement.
{"formula": "CaCuSeF", "space_group": "P4/nmm", "property": "lattice thermal conductivity", "of": {"temperature_K": 300}, "method": {"name": "the phonons' Boltzmann equation with three-phonon, four-phonon and isotope scattering, and wave-like tunnelling between branches, on forces from r²SCAN", "program": "The DFT code, phono3py 4.13 and FourPhonon 1.3, with our own scripts for the force constants", "known_error": "In our tests near 300 K, some in PBEsol, crystals that were too anharmonic for this method or had imaginary modes came out at 0.3 to 4 times the measured value."}, "notes": ["The crystal is taken as perfectly ordered, and any mixing of its elements on one kind of site, as in a solid solution, would usually lower the conductivity, and greatly if their masses differ widely.", "Wavevectors q are in the reciprocal axes of the conventional cell.", "The remaining notes are on the crystal's structure and ground state.", "r²SCAN puts Cu's and Ag's filled d levels too high, so such a compound's gap is typically 0.6 to 1.1 eV too narrow, and can close."], "caution": "Some of these results are doubtful; see the notes after them.", "structure": {"origin_choice": 2, "cell": {"a": 3.885, "c": 8.652}, "sites": [["Ca", "2c", 0.25, 0.25, 0.3488], ["Cu", "2a", 0.75, 0.25, 0], ["Se", "2c", 0.25, 0.25, 0.8177], ["F", "2b", 0.75, 0.25, 0.5]], "relaxed_in": "r²SCAN", "starting_structure": "a calculated one, made by putting other elements into a structure from the Materials Project or the Crystallography Open Database and relaxing it with the learned potential PET-OMat"}, "values": {"conductivity_W_per_m_K": null}, "ground_state": {"method": "r²SCAN", "program": "dft", "energy_above_hull_meV_per_atom": 11, "magnetic_order": "none"}, "notes_on_the_results": {"notes": ["The conductivity isn't settled, since at 300 K the calculated widths of its phonons are on average 14.1% of their frequencies, and we trust this perturbation theory only up to 8%. Without four-phonon scattering, whose calculated rates are unsure once they are so high, the mean width would be 8.9%. The fitted force constants give no imaginary phonon.", "The solution itself came to 1.54 W/(m K), as a mean over directions. That and the figures below may be far off, and count as no values. In our tests, crystals that were too anharmonic mostly came out at 0.4 to 0.9 times their measured conductivities, but CuI at 4 times. The force constants were fitted to the forces in 90 randomly displaced supercells, with Born charges found by perturbation theory with r²SCAN.", "By direction, the solution came to 1.91 W/(m K) in the plane of a and b, and 0.81 along c.", "The heat capacity is 2.37 MJ/(m³ K). In displacements as large as classical thermal motion's, the cubic forces are 23% of the harmonic ones. The strongest bonds set that figure, which says little of a loosely held atom. Over all the modes, most of which carry little heat, the phonons' widths are on average 14.1% of their frequencies, and would be 8.9% without four-phonon scattering. Four-phonon collisions make 26% of the scattering of those that carry the heat.", "Half of the heat is carried by phonons below 133 cm⁻¹, and nine tenths below 306, in a spectrum that reaches 431. Half is carried by free paths of over 2.4 nm, in modes that hold 4.7% of the heat capacity. Half is carried by phonons that are faster than 2.2 km/s, and half by those that live longer than 1.1 ps. These medians follow whichever modes still carry the heat, so more scattering can raise them. Those figures are of the mean over directions. In the worst one, half of the heat is carried by modes that hold 0.14% of the heat capacity, and the carriers' velocities have a median component that way of 1.9 km/s, and their lifetimes a median of 4.9 ps. In the best, those are 4.0%, 1.7 km/s and 0.99 ps.", "By frequency, in steps of 50 cm⁻¹ from zero, the shares of the heat are 32, 5, 20, 6, 13, 14 and 6%, with 5% above 350. By branch, counted from the lowest at each wavevector, the first 6 carry 8, 14, 13, 0, 0 and 0%, and the other 18 together 64%.", "These are the 8 modes with the largest shares of the heat on this mesh of 1,183 wavevectors, each with its number of equivalent wavevectors, its frequency, speed and lifetime, and their joint share: branch 3 at q = (0, 0, 1/7), ×2, 24 cm⁻¹, 4.2 km/s, 36 ps, 4.1%; branch 3 at q = (1/13, 0, 0), ×4, 34 cm⁻¹, 4.6 km/s, 12 ps, 4.0%; branch 2 at q = (1/13, 0, 1/7), ×8, 21 cm⁻¹, 2.4 km/s, 20 ps, 3.0%; branch 3 at q = (1/13, 0, 1/7), ×8, 41 cm⁻¹, 4.2 km/s, 5.0 ps, 2.2%; branch 2 at q = (1/13, 1/13, 0), ×4, 29 cm⁻¹, 2.8 km/s, 16 ps, 1.6%; branch 2 at q = (1/13, 1/13, 1/7), ×8, 32 cm⁻¹, 2.6 km/s, 9.3 ps, 1.5%; branch 24 at q = (1/13, 0, 1/7), ×8, 370 cm⁻¹, 11 km/s, 0.63 ps, 1.1%; branch 2 at q = (1/13, 0, 0), ×4, 17 cm⁻¹, 2.6 km/s, 7.9 ps, 0.9%. The modes nearest Γ also stand for the longer waves that the mesh misses, so their shares, and those of the lowest frequencies, depend on the mesh. The four-phonon rates are sampled at random, so the lifetime and share of a mode that is scattered mostly that way can be far off.", "It would be 41% higher without four-phonon scattering, the same with one isotope of each element, and 1% lower by relaxation times, which treat every collision as resisting the flow. Tunnelling between modes gives 16% of it, or 0.24 W/(m K), which is left out of the shares of the heat above. Our own correction for the longest sound waves, which phono3py's mesh samples poorly, gives 7% of the conductivity. In grains of 100 nm, whose walls scatter every phonon, it is 1.41 W/(m K), or 92% as much. That includes 0.24 W/(m K) of tunnelling, which was calculated again with the walls' scattering added to the modes' widths. Of the heat in those grains, tunnelling aside, half is carried below 144 cm⁻¹ and nine tenths below 312, and the lowest three branches carry 30%. With tunnelling, the conductivity within such a grain is 1.79 W/(m K) along a, 1.79 along b and 0.65 along c. Tunnelling isn't calculated again for the mean values without four-phonon scattering and with one isotope of each element, but is held at 0.24 W/(m K).", "By the fitted force constants, the lowest optical mode at Γ is 70 cm⁻¹, moving the atoms mostly perpendicular to c, with 60% of its kinetic energy on Cu and 37% on Se; and the lowest mode of the waves that double the cell, at Z, is 43 cm⁻¹, moving the atoms mostly perpendicular to c, with 67% of its kinetic energy on Cu and 32% on Se. A mode can be low because its atoms are heavy, so these shares needn't show which atom is held most loosely.", "At 300 K its phonons are strongly damped. Heat then also shifts their frequencies, which is left out, and can change the value by a third or more.", "A separate calculation of its harmonic spectrum, by frozen waves, found no imaginary mode at its own wavevectors."]}, "run_times": {"this_property": ["Drawing of randomly displaced supercells: 1 s on 4 vCPUs (Intel Xeon).", "r²SCAN single point, 80 runs: from 13 s (24 atoms, 12 k-points) to 32 s (40 atoms, 10 k-points) on 4 vCPUs (AMD EPYC), summing to 30 min.", "r²SCAN single point, 14 runs: from 9 s (40 atoms, 12 k-points) to 20 s (40 atoms, 3×3×3 k-mesh) on 16 vCPUs (AMD EPYC), summing to 3.1 min.", "r²SCAN DFPT permittivity and Born charges with their ground state (8 atoms, 100 k-points, 324-point k-mesh for the density and further k-points of its own for the field's response): 41 s on 4 vCPUs (AMD EPYC).", "phono3py and FourPhonon, phonon Boltzmann transport with three-phonon scattering and randomly sampled four-phonon processes, after a fit of force constants to given forces (8 atoms, 1,183 three-phonon q-points): 2.2 min on 16 vCPUs (AMD EPYC).", "Together these used 3.5 vCPU-hours."]}}